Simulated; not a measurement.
{"formula": "Cs4TlF5", "space_group": "I4", "property": "refractive index and optical absorption", "method": {"name": "r²SCAN with spin–orbit coupling, by independent particles, with the shift that would give HSE06's gap without the coupling, and without excitons, local fields or phonons", "program": "dft", "known_error": "In our tests it missed 15 measured gaps of compounds of Tl, Pb or Bi by 0.4 eV on average, mostly too low, and eight refractive indices were 4% too high."}, "notes": ["Each transition is smeared by 0.1 eV, which limits how well an onset is placed.", "In our tests on five halides of Tl or Pb, HSE06's gap with the coupling was 0.4 to 1.0 eV narrower than the measured one.", "The remaining notes are on the crystal's structure and ground state.", "Without spin–orbit coupling, the gap in r²SCAN of a halide of Tl or Pb is typically about 10% too narrow.", "With spin–orbit coupling a gap in r²SCAN is usually too narrow, so it needn't be nearer the real one than the gap without."], "structure": {"cell": {"a": 9.288, "c": 6.036}, "sites": [["Cs", "8c", 0.0994, 0.2966, 0], ["Tl", "2a", 0, 0, 0.5167], ["F", "2a", 0, 0, 0.1236], ["F", "8c", 0.0939, 0.2889, 0.4974]], "relaxed_in": "r²SCAN", "starting_structure": "a calculated one from the Alexandria database"}, "values": {"refractive_index_at_long_wavelengths": 1.62, "electronic_permittivity": 2.63, "refractive_index_at_589_nm": 1.64, "birefringence_at_long_wavelengths": 0.002, "birefringence_at_589_nm": 0.002, "abbe_number": 41, "onset_of_direct_absorption_at_1_per_μm_eV": 5.54, "onset_above_band_gap_eV": 0.04, "onset_of_direct_absorption_at_10_per_μm_eV": 5.54, "direct_absorption_at_589_nm_per_μm": 0, "efficiency_of_an_ideal_solar_cell_0.5_μm_thick_by_direct_absorption_percent": 0.0}, "ground_state": {"method": "r²SCAN", "program": "dft", "energy_above_hull_meV_per_atom": 12, "magnetic_order": "none"}, "notes_on_the_results": {"notes": ["Every transition is moved up by 0.73 eV, which without the coupling would make the least direct gap 5.99 eV, as in HSE06. The coupling narrows r²SCAN's least direct gap by 0.44 eV, to 4.81 eV, which the shift makes 5.54 eV. It narrows r²SCAN's band gap by 0.38 eV, and the same change turns the 5.89 eV in HSE06 into 5.50 eV.", "Up to 13 eV, the mean ε₂, smoothed by 0.1 eV, has 5 peaks, of which the lowest in energy and the most prominent are 1.5 at 5.7 eV, 2.1 at 6.8 eV, 1.6 at 7.8 eV and 1.9 at 10.3 eV.", "Without the coupling, by the same functional and shift, absorption would reach 1 per μm at 5.99 eV, which is 0.10 eV above its band gap of 5.89 eV; the index at 589 nm would be 1.64; the Abbe number would be 43.2; a film's efficiency would be 0.0%."]}, "run_times": {"this_property": ["HSE06 single point with band energies (10 atoms, 3×3×3 k-mesh, bands at 5 k-points): 29 s on 16 vCPUs (Intel Xeon).", "r²SCAN+SOC single point with band energies (10 atoms, 32 k-points, with a search for the band edges over many further k-points): 25 s on 16 vCPUs (Intel Xeon).", "r²SCAN+SOC single point with independent-particle optics (10 atoms, 45 k-points, 2,880-point k-mesh for the optics, 180 bands): 6.4 min on 16 vCPUs (Intel Xeon).", "r²SCAN single point with independent-particle optics (10 atoms, 45 k-points, 2,880-point k-mesh for the optics, 90 bands): 84 s on 16 vCPUs (AMD EPYC).", "r²SCAN single point with independent-particle optics (10 atoms, 81 k-points, 90 bands, k·p interpolation between the k-points): 33 s on 4 vCPUs (AMD EPYC).", "Together these used 2.4 vCPU-hours."]}}